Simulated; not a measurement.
{"formula": "CaBePu2N4", "space_group": "Cmcm", "property": "plasma frequency and Fermi velocity", "method": {"name": "r²SCAN", "program": "The DFT code and BoltzTraP2 26.3.1", "known_error": "In our tests on 28 metals, its plasma frequencies missed the measured ones by 13% in the median and were mostly too high, most of all in the magnets Fe and FeSn, at 1.7 and 2.6 times the measured."}, "notes": ["BoltzTraP2 interpolated the bands from 1188 irreducible k-points. The sums over the Fermi surface are at 300 K, without spin–orbit coupling. The plasma frequency is Drude's, unscreened. All electrons are taken to have one mean free path λ, which isn't calculated. Correlations that make electrons heavier are left out.", "In reality an actinide's 5f bands are much changed by spin–orbit coupling and by correlation, which are left out, so these figures are only a rough guide wherever those bands reach the Fermi level.", "These are the figures of the magnetic order that is given, and can change much with that order.", "The remaining notes are on the crystal's structure and ground state.", "A partly filled 5f shell has several states in r²SCAN, and a calculation can end in one that is up to 0.1 eV per atom above the lowest, with another gap and another ranking of the magnetic orders. In our tests, r²SCAN's volumes for metals with moments on plutonium ran from 6% too small to 10% too large.", "The ground state's moments on plutonium are the spins alone, without the orbital moments that spin–orbit coupling brings. The real moments on plutonium, and their order, may be quite different, and in many such metals they vanish.", "DFT can miss strong correlation in the 5f bands of plutonium, so the real states at the Fermi level may be quite different.", "r²SCAN can give a metal moments that are too large, or that the real one lacks, and can choose the wrong order."], "caution": "Some of these results are doubtful; see the notes after them.", "values": {"plasma_frequency_eV": 1.03, "rms_fermi_velocity_1e5_m_per_s": 1.99, "resistivity_times_mean_free_path_1e-16_ohm_m2": 99.2, "lowest_plasma_frequency_eV": 0.63, "highest_plasma_frequency_eV": 1.48, "resistivity_times_mean_free_path_along_best_axis_1e-16_ohm_m2": 58.4, "resistivity_times_mean_free_path_along_worst_axis_1e-16_ohm_m2": 187, "spin_polarisation_of_current_percent": 100}, "structure": {"cell": {"a": 3.455, "b": 11.242, "c": 11.173}, "sites": [["Ca", "4c", 0, 0.0974, 0.25], ["Be", "4c", 0, 0.8142, 0.25], ["Pu", "8f", 0, 0.3683, 0.0567], ["N", "4a", 0, 0, 0], ["N", "4c", 0, 0.4203, 0.25], ["N", "8f", 0, 0.2595, 0.6215]], "relaxed_in": "r²SCAN", "starting_structure": "a calculated one from the Alexandria database"}, "ground_state": {"method": "r²SCAN", "program": "dft", "energy_above_hull_meV_per_atom": 40, "magnetic_order": "ferromagnetic"}, "notes_on_the_results": {"notes": ["The plasma frequency is 1.48 eV along a, 0.78 along b and 0.63 along c, with a root mean square of 1.03.", "The resistivity times λ is 58.4 × 10⁻¹⁶ Ω m² along a, 129 along b and 187 along c, with a harmonic mean of 99.2.", "The mean plasma frequency is 1.03 eV for the majority spin and 0.00 eV for the minority spin, which add in squares. In these sums the two spins have 0.14 and 0.00 states per eV and atom. With one relaxation time, the current's spin polarisation is 100%, in favour of the majority spin.", "In this method it has few carriers, whose number rests on a slight overlap of the bands, so these figures are only rough.", "The remaining notes are on the crystal's structure and ground state.", "The ground state's bands, in r²SCAN, touch or overlap only slightly, and that functional can close a real gap."]}, "run_times": {"this_property": ["r²SCAN single point with band energies, 9 runs (16 atoms, 450 k-points, spin-polarised): from 1.7 min (bands at 190 k-points) to 4.5 min (bands at 430 k-points) on 16 vCPUs (Intel Xeon), summing to 25 min.", "BoltzTraP2, band interpolation and Boltzmann transport, 4 runs (16 atoms, 10 bands): from 3 s (68 irreducible k-points) to 11 s (1,188 irreducible k-points) on 4 vCPUs (AMD EPYC), summing to 23 s.", "Together these used 6.7 vCPU-hours."]}}